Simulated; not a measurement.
{"material": "amorphous ZrO₂", "defect": "interstitial Al", "method": "These results are calculated by density functional theory, in the hybrid HSE06 unless a key names another functional. The film is modelled by 6 periodic cells, with no surface, which were chosen from 12 for a low energy and a wide gap. First the learned potential PET-MAD-S 1.6 quenched them from the melt at about 70 K/ps, with springs to keep hot anions from pairing. r²SCAN then aged each by keeping whichever of over 100 local disturbances lowered it, and r²SCAN+rVV10 relaxed it to zero stress. Plain r²SCAN then relaxed its atoms once more. Each site is a random hollow of a cell. The film only relaxes about the defect, and isn't melted or annealed with it, so an impurity that was there during growth may be bonded otherwise. The search can move the defect by a bond or more, and to another place at each charge. Our plane-wave PAW DFT code relaxed each charge at fixed volume and spin, first in r²SCAN (500 eV) from distorted starts and from the neighbouring charges' structures, and then in HSE06 (450 eV) from the best of those, at Γ. Spin–orbit coupling and zero-point motion are left out. Charged cells have Kumagai and Oba's correction, and vertical levels that of Gake et al., both in our own code, with the film's dielectric constants from perturbation theory in r²SCAN, at Γ in one to three of its cells.", "known_error": "In our tests, mostly on vacancies, H and main-group guests in oxides and nitrides, a site's thermodynamic level in HSE06 moved by 0.05 eV in VASP at the same structures (root mean square), by 0.2 in a cell four times as large, and by 0.2 with 60% more starts, which moved a mean of six sites by 0.1. Most hardly moved, and a few by 1 eV or more. Those starts moved HSE06's vertical levels by 0.4 eV, and formation energies in both HSE06 and r²SCAN by 0.2, apart from two sites in Si₃N₄. Where we compared them, HSE06's gaps of such cells lay from about 1.5 eV under measured ones (SiO₂ and AlN) to about 1 over (Nb₂O₅), so whether a level near an edge is in a real film's gap isn't settled.", "check_against_measurements": "In HSE06, eleven vertical levels in amorphous oxides were 0.9 eV from measured absorption, photoemission and detrapping energies (root mean square), which misses our bar of 0.6, though an absorption also has the attraction that these leave out. The error in a change was 1.2 eV, against 2.1 for predicting none. HSE06's thermodynamic levels in two silicate glasses failed against redox potentials in melts: under 80% of pairs were in order, and changes were worse than predicting none. A melt compensates each charge and these cells don't, and the errors follow the defect's charge, by about 1 eV for each unit.", "warnings": [], "definitions": "A level is the Fermi level at which two relaxed charges are equal in energy, whatever barrier lies between them. A vertical level keeps the atoms of its first charge, and has no attraction between electron and hole. Each method's edges are its own highest filled and lowest empty levels of the same cell with nothing added. They can be tail states, and they and the film's own traps can lie on the miscoordinated atoms that a fast quench leaves. U is the level at which a charge gains an electron less that at which it loses one. It is given only at sites where every carrier is on or beside the defect, and the spin on the Al changes in both steps with no bond between anions made or broken, so its mean needn't be the difference of the mean levels. A carrier counts as spread if under about half of it lies in a sphere of 15 atoms' volume. So small a cell can't hold a shallow, hydrogen-like state. A state with no unpaired electron is spin-restricted. Each method has its own state of each charge, which is the lowest that it found, except that one with a spread carrier has to be 0.7 eV lower to count, and one with a carrier trapped elsewhere 0.5 eV. Charges that weren't tried can be lower, as the film itself can trap further carriers. A bond is any contact within 0.45 Å of the covalent radii's sum that no third atom bridges at over 80°. Formation energies have the Fermi level at the method's own valence edge, and exchange atoms with fcc Al. They leave out what the glass itself gained, where undoing the defect shows a gain. If the Al held all the change, its formal valence would be the charge. An atom's spin or share is that in its Voronoi cell.", "charges_tried": ["+3", "+2", "+1"], "site": "3 of 6", "place_angstrom": [2.41, 3.67, 0.17], "the_host_cells_atoms_by_number_of_bonds_in_r2scan": {"O": {"2": 2, "3": 44, "4": 26}, "Zr": {"5": 1, "6": 14, "7": 17, "8": 4}}, "structure_before_relaxing_made_from_the_r2scan_host": {"lattice_angstrom": [[10.934, -0.122, 0.162], [-0.114, 11.28, 0.072], [0.161, 0.07, 10.862]], "positions_angstrom": {"O1": [3.13, 9.31, 3.2], "O2": [2.6, 5.38, 9.8], "O3": [5.47, 4.79, 5.38], "O4": [10.8, 6.61, 10.31], "O5": [4.55, 7.03, 3.26], "O6": [2.62, 10.76, 8.12], "O7": [4.6, 0.75, 9.43], "O8": [3.43, 4.46, 2.07], "O9": [6.38, 7.21, 7.99], "O10": [10.29, 1.44, 11.53], "O11": [7.09, 6.42, 3.68], "O12": [6.81, 1.28, 4.74], "O13": [9.45, -0.11, 6.65], "O14": [0.7, 9.49, 3.93], "O15": [7.52, 9.7, 7.96], "O16": [8.4, 7.69, 9.93], "O17": [2.09, 2.19, 8.44], "O18": [2.09, 0.56, 2.9], "O19": [9.95, 2.79, 7.47], "O20": [8.09, 10.7, 4.19], "O21": [4.83, 9.09, 8.9], "O22": [7.8, 10.85, 10.19], "O23": [1.36, 7.56, 6.01], "O24": [4.35, 2.72, 0.36], "O25": [3.5, 4.63, 7.32], "O26": [9.49, 7.07, 3.08], "O27": [10.01, 9.75, 10.71], "O28": [7.24, 2.45, 10.12], "O29": [2.85, 8.97, 0.73], "O30": [9.56, 6.37, 6.43], "O31": [8.59, 5.69, 1.14], "O32": [11.3, 3.45, 9.98], "O33": [6.01, 9.33, 2.89], "O34": [0.92, 5.54, 1.14], "O35": [10.4, 11.09, 2.65], "O36": [4.42, 11.37, 4.52], "O37": [10.81, 5.21, 4.39], "O38": [1.76, 3.09, 3.58], "O39": [4.76, 0.81, 1.92], "O40": [8.69, 3.93, 5.16], "O41": [4.44, 7.04, 6.27], "O42": [0.84, 10.7, 6.16], "O43": [-0.87, 3.77, 2.12], "O44": [10.79, 1.36, 4.8], "O45": [3.03, 5.32, 4.55], "O46": [4.48, 3.01, 3.83], "O47": [6.97, 3.86, 3.37], "O48": [7.43, 1.69, 7.17], "O49": [7.08, 4.29, 7.31], "O50": [3.61, 6.7, 0.73], "O51": [1.58, 7.08, 3.39], "O52": [0.49, 8.33, 1.2], "O53": [8.52, -2.15, 1.88], "O54": [2.6, 1.38, 5.91], "O55": [9.32, 8.7, 5.12], "O56": [7.27, 0.68, 1.59], "O57": [3.28, 9.25, 5.98], "O58": [-0.09, 0.63, 8.6], "O59": [2.0, -0.06, 10.96], "O60": [5.85, 5.12, 1.22], "O61": [8.75, 4.98, 9.45], "O62": [4.89, 2.57, 6.55], "O63": [2.16, 8.43, 9.18], "O64": [5.61, 5.13, 9.49], "O65": [1.75, 2.48, 11.95], "O66": [5.15, 10.12, 0.27], "O67": [11.18, 5.35, 8.0], "O68": [6.61, 9.12, 5.47], "O69": [5.36, 10.92, 7.0], "O70": [6.27, 7.72, 11.27], "O71": [10.48, 8.63, 8.12], "O72": [1.26, 3.57, 6.27], "Zr73": [6.75, 3.14, 5.47], "Zr74": [9.7, 6.71, 8.46], "Zr75": [10.09, 10.6, 4.74], "Zr76": [8.11, 3.04, 8.47], "Zr77": [9.52, 7.8, 0.93], "Zr78": [0.22, 1.96, 2.57], "Zr79": [1.01, 1.56, 10.16], "Zr80": [1.61, 5.07, 3.0], "Zr81": [6.15, 0.06, 3.25], "Zr82": [8.96, -0.27, 1.03], "Zr83": [0.53, 1.47, 6.7], "Zr84": [10.26, 4.59, 0.39], "Zr85": [1.49, 9.95, 1.99], "Zr86": [1.77, 4.26, 8.33], "Zr87": [3.31, 3.48, 5.48], "Zr88": [4.24, 4.82, 10.97], "Zr89": [5.41, 5.53, 7.36], "Zr90": [6.99, 5.89, -0.26], "Zr91": [7.69, 8.39, 3.82], "Zr92": [8.64, 5.02, 3.35], "Zr93": [4.13, 0.97, 7.46], "Zr94": [3.44, 10.21, 9.93], "Zr95": [5.26, 5.06, 3.3], "Zr96": [5.36, 8.72, 6.94], "Zr97": [4.59, 8.38, 1.72], "Zr98": [3.38, 2.28, 2.22], "Zr99": [1.96, 7.23, 10.82], "Zr100": [10.34, 4.45, 6.24], "Zr101": [7.32, 11.15, 6.26], "Zr102": [2.62, 10.86, 4.73], "Zr103": [10.79, 7.36, 4.73], "Zr104": [9.37, 10.25, 8.75], "Zr105": [3.12, 7.51, 4.69], "Zr106": [1.57, 9.12, 7.35], "Zr107": [6.62, 9.15, 9.83], "Zr108": [5.93, 1.19, 10.98], "Al109": [2.41, 3.67, 0.17]}}, "gap_in_hse06_ev": 5.15, "gap_in_r2scan_ev": 3.99, "levels": [{"charges": "+3/+2", "above_valence_edge_in_hse06_ev": 4.36, "below_conduction_edge_in_hse06_ev": 0.79, "above_valence_edge_in_r2scan_ev": 3.39, "notes_on_hse06": ["Here a carrier lies mainly on the film's atoms beyond the defect's first neighbours at charge +2, in a trap that the film has anyway or that the defect made."]}, {"charges": "+2/+1", "above_valence_edge_in_hse06_ev": 4.19, "below_conduction_edge_in_hse06_ev": 0.95, "above_valence_edge_in_r2scan_ev": 3.54, "notes_on_hse06": ["Here a carrier lies mainly on the film's atoms beyond the defect's first neighbours at charge +2, in a trap that the film has anyway or that the defect made."]}, {"charges": "+3/+1", "above_valence_edge_in_hse06_ev": 4.28, "below_conduction_edge_in_hse06_ev": 0.87, "above_valence_edge_in_r2scan_ev": 3.46}], "vertical_levels": [{"from_charge": "+1", "to_charge": "+2", "above_valence_edge_in_hse06_ev": 1.97, "below_conduction_edge_in_hse06_ev": 3.17}], "states_in_hse06": [{"charge": "+3", "unpaired_electrons": 0, "lowest_of_the_charges_tried_at_fermi_levels": "below 4.28 eV", "formation_energy_in_r2scan_ev": -9.07, "correction_included_in_hse06_ev": 0.88, "bonds_of_the_added_Al": "O at 1.74, O at 1.75, O at 1.78, O at 1.80 Å", "other_minima": [{"uncorrected_energy_over_this_in_hse06_ev": 0.1, "unpaired_electrons": 0}], "unpaired_electrons_tried_in_either_method": [0], "starts": {"HSE06": 3, "r²SCAN": 12}, "largest_force_ev_per_angstrom": 0.022, "relaxed_positions_of_atoms_that_moved_over_0.15_angstrom": {"O2": [2.3, 4.88, 10.05], "O4": [10.92, 6.75, 10.21], "O10": [10.08, 1.47, 11.8], "O12": [7.07, 1.18, 4.83], "O13": [9.4, -0.22, 6.55], "O16": [8.47, 7.62, 10.07], "O17": [1.71, 2.26, 8.63], "O19": [9.81, 2.82, 7.36], "O20": [8.27, 10.57, 3.53], "O22": [7.89, 10.68, 10.36], "O26": [9.49, 6.92, 3.11], "O27": [10.38, 10.52, 10.66], "O28": [7.51, 2.66, 10.39], "O31": [8.53, 5.3, 1.1], "O32": [10.57, 3.52, 10.42], "O34": [0.75, 5.58, 1.29], "O35": [10.6, 11.04, 2.62], "O40": [8.58, 4.05, 5.22], "O43": [-1.16, 3.47, 2.45], "O48": [7.32, 1.44, 7.72], "O49": [6.93, 4.08, 7.2], "O50": [3.52, 6.66, 0.55], "O53": [8.61, -2.52, 1.59], "O58": [-0.26, 0.76, 8.42], "O59": [2.12, 0.04, 11.01], "O61": [8.47, 5.14, 9.12], "O62": [4.93, 2.49, 6.39], "O65": [1.59, 2.7, 11.86], "O68": [6.65, 9.37, 5.35], "Zr73": [6.68, 3.14, 5.29], "Zr77": [9.63, 7.22, 1.03], "Zr78": [0.24, 1.91, 2.73], "Zr79": [0.68, 1.16, 10.22], "Zr82": [8.91, -0.49, 1.29], "Zr84": [8.88, 3.16, 0.77], "Zr86": [1.79, 4.19, 8.18], "Zr91": [7.7, 8.39, 3.66], "Zr99": [1.88, 7.37, 10.82], "Zr101": [7.27, 11.2, 6.5], "Al109": [0.87, 4.17, 0.27]}}, {"charge": "+2", "unpaired_electrons": 1, "carriers": "some trapped elsewhere in the film", "formation_energy_in_r2scan_ev": -5.68, "correction_included_in_hse06_ev": 0.54, "bonds_of_the_added_Al": "O at 1.75, O at 1.75, O at 1.81, O at 1.82 Å", "atoms_with_most_spin": [{"atom": "Zr84", "spin": 0.39, "from_the_added_atom_angstrom": 3.2, "bonds": "O at 2.09, O at 2.09, O at 2.12, O at 2.12, O at 2.33, O at 2.58 Å"}, {"atom": "Zr92", "spin": 0.28, "from_the_added_atom_angstrom": 4.3, "bonds": "O at 2.07, O at 2.08, O at 2.15, O at 2.18, O at 2.22, O at 2.33, O at 2.49 Å"}], "other_minima": [{"uncorrected_energy_over_this_in_hse06_ev": 0.11, "unpaired_electrons": 1}, {"uncorrected_energy_over_this_in_hse06_ev": 0.19, "unpaired_electrons": 1}, {"uncorrected_energy_over_this_in_hse06_ev": 0.54, "unpaired_electrons": 1, "carriers": "on or beside the defect"}, {"uncorrected_energy_over_this_in_hse06_ev": 0.91, "unpaired_electrons": 1, "carriers": "on or beside the defect"}], "unpaired_electrons_tried_in_either_method": [1], "starts": {"HSE06": 5, "r²SCAN": 26}, "largest_force_ev_per_angstrom": 0.025, "relaxed_positions_of_atoms_that_moved_over_0.15_angstrom": {"O2": [2.24, 4.85, 10.07], "O4": [10.9, 6.76, 10.2], "O10": [10.12, 1.42, 11.9], "O12": [7.06, 1.18, 4.85], "O13": [9.39, -0.24, 6.56], "O17": [1.68, 2.26, 8.63], "O19": [9.82, 2.8, 7.37], "O20": [8.26, 10.58, 3.53], "O22": [7.85, 10.71, 10.4], "O26": [9.5, 6.91, 3.1], "O27": [10.34, 10.52, 10.68], "O28": [7.42, 2.68, 10.38], "O31": [8.52, 5.36, 1.04], "O32": [10.45, 3.43, 10.49], "O34": [0.74, 5.59, 1.28], "O35": [10.61, 10.96, 2.65], "O43": [-0.93, 3.51, 2.47], "O48": [7.35, 1.43, 7.75], "O49": [6.94, 4.07, 7.21], "O50": [3.5, 6.65, 0.55], "O53": [8.58, -2.52, 1.6], "O55": [9.26, 8.66, 4.98], "O56": [7.38, 0.94, 1.62], "O58": [-0.27, 0.75, 8.44], "O61": [8.44, 5.18, 9.07], "O62": [4.92, 2.49, 6.41], "O65": [1.6, 2.7, 11.86], "O67": [11.12, 5.22, 8.06], "O68": [6.65, 9.35, 5.37], "Zr73": [6.69, 3.15, 5.3], "Zr77": [9.61, 7.21, 1.03], "Zr78": [0.29, 1.87, 2.73], "Zr79": [0.64, 1.19, 10.24], "Zr82": [8.9, -0.48, 1.32], "Zr84": [8.73, 3.04, 0.98], "Zr86": [1.78, 4.19, 8.17], "Zr91": [7.68, 8.36, 3.66], "Zr99": [1.85, 7.35, 10.83], "Zr101": [7.27, 11.21, 6.53], "Al109": [0.75, 4.15, 0.27]}}, {"charge": "+1", "unpaired_electrons": 0, "carriers": "on or beside the defect", "lowest_of_the_charges_tried_at_fermi_levels": "above 4.28 eV", "formation_energy_in_r2scan_ev": -2.14, "correction_included_in_hse06_ev": 0.17, "bonds_of_the_added_Al": "O at 1.79, O at 1.84, O at 1.87, Zr at 2.85 Å", "other_minima": [{"uncorrected_energy_over_this_in_hse06_ev": 0.08, "unpaired_electrons": 0}, {"uncorrected_energy_over_this_in_hse06_ev": 0.28, "unpaired_electrons": 2, "carriers": "some trapped elsewhere in the film"}, {"uncorrected_energy_over_this_in_hse06_ev": 0.32, "unpaired_electrons": 0, "carriers": "some trapped elsewhere in the film"}], "unpaired_electrons_tried_in_either_method": [0, 2], "starts": {"HSE06": 5, "r²SCAN": 47}, "largest_force_ev_per_angstrom": 0.009, "relaxed_positions_of_atoms_that_moved_over_0.15_angstrom": {"O2": [2.28, 4.97, 10.09], "O4": [10.92, 6.74, 10.21], "O9": [6.49, 7.11, 7.92], "O10": [10.2, 1.49, 11.97], "O12": [7.06, 1.18, 4.84], "O13": [9.38, -0.29, 6.54], "O16": [8.45, 7.54, 10.09], "O17": [1.66, 2.29, 8.63], "O19": [9.82, 2.67, 7.17], "O20": [8.25, 10.59, 3.55], "O22": [7.87, 10.6, 10.35], "O26": [9.5, 6.88, 3.11], "O27": [10.29, 10.59, 10.64], "O28": [7.25, 2.82, 10.44], "O31": [8.53, 5.29, 1.1], "O32": [9.65, 2.2, 9.73], "O34": [0.81, 5.68, 1.32], "O35": [10.59, 10.98, 2.63], "O42": [0.9, 10.74, 6.02], "O43": [-1.1, 3.52, 2.39], "O48": [7.31, 1.3, 7.78], "O49": [7.0, 4.05, 7.22], "O50": [3.53, 6.7, 0.59], "O53": [8.62, -2.51, 1.61], "O55": [9.26, 8.65, 4.98], "O58": [0.09, 0.39, 8.25], "O61": [8.53, 5.02, 9.22], "O62": [4.96, 2.49, 6.42], "O65": [1.66, 2.84, 12.0], "O67": [11.08, 5.14, 8.1], "O68": [6.66, 9.29, 5.37], "Zr73": [6.7, 3.16, 5.31], "Zr76": [8.17, 2.9, 8.5], "Zr77": [9.63, 7.2, 1.03], "Zr79": [0.54, 1.22, 10.1], "Zr82": [8.91, -0.48, 1.28], "Zr84": [9.0, 3.11, 0.59], "Zr91": [7.68, 8.37, 3.67], "Zr96": [5.5, 8.66, 6.96], "Zr99": [1.87, 7.37, 10.83], "Zr101": [7.27, 11.14, 6.45], "Al109": [0.74, 4.22, 0.3]}}]}